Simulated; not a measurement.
{"formula": "V3Au2", "space_group": "I4/mmm", "property": "magnetic ground state among collinear orders", "method": {"name": "r²SCAN", "program": "dft", "known_error": "On metals of V to Ni other than oxides and halides in our tests, it told rightly whether a magnet has a net moment or is an antiferromagnet in 82 of 96, made strong magnets' net moments 14% too large on average, and gave moments to 13 of 22 that have no magnetic order. Its competing phases and elements may have used one too. Put on one zero, their energies agreed within 0.13 meV per atom in nine of ten, but about one magnetic run in fifty ended in another state."}, "notes": ["The moments are spins alone, and a site's is that within a sphere whose radius is about 0.4 of its atom's shortest bond.", "A label such as V2 counts that element's sites, in the structure's order.", "The values with spin–orbit coupling rest on a further run, with no atom moved and the spins started along c. All the others leave it out.", "r²SCAN can give a metal moments that are too large, or that the real one lacks, and can choose the wrong order."], "caution": "Some of these results are doubtful; see the notes after them.", "structure": {"cell": {"a": 3.114, "c": 15.664}, "sites": [["V", "2a", 0, 0, 0], ["V", "4e", 0, 0, 0.4126], ["Au", "4e", 0, 0, 0.1897]], "relaxed_in": "r²SCAN", "starting_structure": "a calculated one from the Open Quantum Materials Database"}, "values": {"magnetic_order": "antiferromagnetic", "kind_of_order_is_decided_in_this_method": true, "net_moment_μB_per_formula_unit": 0.0, "site_moments_μB": {"V2": [1.48, -1.48]}, "with_spin_orbit": {"sizes_of_spin_moments_μB": {"V": {"from": 0.0, "to": 1.46}}}, "without_it_on_the_same_k_points": {"sizes_of_spin_moments_μB": {"V": {"from": 0.0, "to": 1.49}}}, "list_of_orders": [{"order": "the ground state's order (spins opposed in all of the V2–V2 pairs at 2.70 Å)", "energy_meV_per_magnetic_atom": -49}, {"order": "no moments", "energy_meV_per_magnetic_atom": 0}]}, "ground_state": {"method": "r²SCAN", "program": "dft", "energy_above_hull_meV_per_atom": 16}, "notes_on_the_results": {"notes": ["By their coarse meshes of k-points, the list's energies can be several meV off.", "Spins are opposed in all of the V2–V2 pairs at 2.74 Å and in all at 3.11 Å.", "This is the lowest state found from 12 collinear starts. The list's distances and energies, per magnetic atom, are from rougher runs with fewer k-points, on the structure relaxed from parallel spins. With the two compared states relaxed and with the full k-points, this state lies 60 meV per magnetic atom below the state without moments. The atoms that count as magnetic here are 2/3 of the V."]}}